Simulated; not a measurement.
{"formula": "Ba2PtAs3", "space_group": "Fmmm", "property": "plasma frequency and Fermi velocity", "method": {"name": "r²SCAN+rVV10", "program": "The DFT code and BoltzTraP2 26.3.1", "known_error": "In our tests on 28 metals, its plasma frequencies missed the measured ones by 13% in the median and were mostly too high, most of all in the magnets Fe and FeSn, at 1.7 and 2.6 times the measured."}, "notes": ["BoltzTraP2 interpolated the bands from 320 irreducible k-points. The sums over the Fermi surface are at 300 K, without spin–orbit coupling. The plasma frequency is Drude's, unscreened. All electrons are taken to have one mean free path λ, which isn't calculated. Correlations that make electrons heavier are left out."], "values": {"plasma_frequency_eV": 2.77, "rms_fermi_velocity_1e5_m_per_s": 4.21, "resistivity_times_mean_free_path_1e-16_ohm_m2": 30.4, "lowest_plasma_frequency_eV": 1.39, "highest_plasma_frequency_eV": 3.82, "resistivity_times_mean_free_path_along_best_axis_1e-16_ohm_m2": 18.5, "resistivity_times_mean_free_path_along_worst_axis_1e-16_ohm_m2": 89.7}, "structure": {"cell": {"a": 9.371, "b": 9.346, "c": 14.862}, "sites": [["Ba", "8f", 0.25, 0.25, 0.25], ["Ba", "8h", 0, 0.2352, 0], ["Pt", "8i", 0, 0, 0.3241], ["As", "8i", 0, 0, 0.1629], ["As", "16n", 0.2187, 0, 0.4179]], "relaxed_in": "r²SCAN+rVV10", "starting_structure": "a calculated one from the Alexandria database"}, "ground_state": {"method": "r²SCAN+rVV10", "program": "dft", "energy_above_hull_meV_per_atom": 77, "magnetic_order": "none"}, "notes_on_the_results": {"notes": ["The plasma frequency is 3.82 eV along a, 2.55 along c and 1.39 along b, with a root mean square of 2.77. On their own k-mesh, these sums have 0.45 states per eV and atom at the Fermi level.", "The resistivity times λ is 18.5 × 10⁻¹⁶ Ω m² along a, 30.0 along c and 89.7 along b, with a harmonic mean of 30.4."]}, "run_times": {"this_property": ["r²SCAN+rVV10 single point with band energies, 5 runs (12 atoms, 147 k-points): from 8 s (bands at 48 k-points) to 30 s (bands at 320 k-points) on 16 vCPUs, summing to 98 s.", "BoltzTraP2, band interpolation and Boltzmann transport, 3 runs (12 atoms, 5 bands): from 3 s (48 irreducible k-points) to 4 s (320 irreducible k-points) on 4 vCPUs (AMD EPYC), summing to 10 s.", "Together these used 27 vCPU-minutes."]}}